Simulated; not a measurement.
{"material": "amorphous Co₅₁Fe₂₉P₂₀", "nominal_atomic_percent": {"Co": 51.0, "Fe": 29.0, "P": 20.0}, "how_its_cells_were_made": "The learned potential PET-OMat-S 1.0 cooled 4 melts of about 100 atoms (starting temperature 1700 to 1800 K) at 18 to 19 K/ps, with its pressure corrected to DFT's, to 45% of their starting temperature, and then to 300 K in a few ps. VASP, in r²SCAN at one k-point, with collinear spin from a ferromagnetic start, then relaxed each glass's atoms and volume at 0 K. So fast a quench leaves more disorder than a real glass has, and the composition may really crystallise or unmix.", "cell": "Number 2 of 4. One cell's values scatter about the glass's.", "atoms_in_the_cell": {"Co": 52, "Fe": 29, "P": 20}, "structure": {"method": "A learned potential's quench, relaxed in r²SCAN by VASP.", "cubic_cell_side_angstrom": 10.432, "positions_angstrom": {"Co": [[9.72, 6.77, 5.01], [1.4, 7.16, 3.08], [9.54, 4.6, 1.66], [5.16, 8.25, 4.23], [6.1, 3.66, 4.71], [0.84, 2.99, 7.54], [9.07, 1.39, 8.23], [4.5, 10.38, 5.93], [2.14, 1.11, 6.48], [3.69, 9.08, 9.83], [4.01, 4.63, 0.83], [1.6, 5.12, 7.53], [4.01, 4.96, 8.66], [5.89, 4.86, 2.49], [7.32, 7.2, 8.65], [6.9, 6.9, 0.88], [9.96, 4.33, 5.69], [1.51, 5.52, 4.95], [8.92, 3.86, 8.16], [0.92, 0.25, 2.08], [10.42, 9.97, 6.5], [5.16, 0.61, 10.41], [1.06, 0.73, 8.53], [7.71, 2.97, 2.71], [0.35, 4.52, 9.91], [2.71, 7.18, 0.66], [5.02, 2.75, 8.82], [3.72, 8.06, 6.18], [6.5, 0.66, 2.16], [6.2, 2.92, 0.62], [1.65, 4.84, 1.85], [7.95, 0.31, 6.28], [3.45, 5.61, 6.29], [3.27, 3.21, 7.13], [1.18, 7.41, 6.48], [9.94, 0.45, 10.42], [6.14, 0.55, 8.07], [0.54, 2.63, 1.23], [5.39, 4.36, 6.85], [7.55, 0.57, 10.34], [1.18, 9.04, 10.33], [2.51, 3.09, 9.52], [8.86, 9.84, 2.12], [9.14, 7.75, 7.25], [0.62, 7.01, 8.96], [8.23, 9.62, 8.44], [6.15, 8.92, 9.6], [3.8, 2.08, 4.69], [6.54, 8.84, 6.74], [7.19, 2.58, 6.84], [7.21, 9.52, 4.12], [2.17, 9.24, 7.84]], "Fe": [[2.26, 0.87, 0.14], [0.3, 6.58, 0.88], [10.01, 1.87, 6.04], [9.06, 0.82, 4.08], [2.38, 2.63, 2.69], [1.77, 3.25, 5.29], [3.7, 4.45, 3.86], [4.97, 8.79, 1.6], [1.37, 0.91, 4.3], [2.96, 9.15, 3.62], [4.17, 6.55, 2.39], [4.9, 6.76, 10.1], [7.64, 5.27, 6.65], [6.47, 1.34, 4.69], [8.88, 7.26, 2.71], [8.69, 2.94, 0.11], [5.12, 2.61, 2.74], [10.28, 2.99, 3.53], [3.7, 0.69, 2.15], [7.34, 7.26, 5.23], [3.01, 7.11, 8.35], [8.99, 8.3, 10.35], [8.02, 5.19, 3.89], [5.47, 6.65, 7.39], [5.44, 5.89, 4.84], [0.34, 9.1, 4.04], [6.52, 4.84, 9.19], [8.77, 5.77, 9.78], [3.6, 0.88, 8.4]], "P": [[10.42, 5.42, 3.42], [3.2, 6.85, 4.41], [9.14, 1.52, 1.85], [2.04, 9.49, 5.65], [10.38, 9.18, 8.56], [2.27, 5.41, 9.95], [7.17, 2.38, 9.04], [0.12, 8.63, 1.79], [6.53, 7.0, 3.05], [2.75, 9.31, 1.38], [4.64, 9.13, 7.88], [4.02, 2.41, 0.58], [9.9, 5.73, 7.45], [8.93, 8.9, 5.3], [7.46, 4.73, 1.02], [5.04, 10.39, 3.71], [7.13, 9.14, 1.14], [0.22, 2.41, 9.53], [8.24, 3.02, 4.97], [5.09, 2.0, 6.57]]}}, "density": {"method": "The volume that VASP's r²SCAN gave after the learned potential's quench.", "known_error": "Against 31 measured amorphous metals it was 3% high on average, and its root-mean-square error in a change was 9%.", "g_per_cm3": 7.76}}